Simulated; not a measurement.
{"formula": "NaYRuH6", "space_group": "F-43m", "property": "point defect", "of": {"defect": "Mg on Y's site"}, "method": {"name": "r²SCAN supercell at one k-point, searched from several starting structures in PBEsol, corrected for its size, and set against HSE06's band edges", "program": "VASP 6.6.1, with our DFT code for the band edges and the permittivity, and pydefect 0.10.1 for the correction", "known_error": "Twenty-four acceptors' levels were 0.26 eV from measured ones on average, and mostly too deep; formation energies were 0.5 eV off for Schottky and Frenkel pairs, nearly all in halides, and a like calculation of neutral oxygen vacancies was 0.8 eV off."}, "notes": ["H₂ is taken as no richer than at 1000 K and 1 bar, and all else is at 0 K.", "The remaining notes are on the crystal's structure and ground state.", "The gap in r²SCAN is typically 20 to 30% too narrow, by our tests."], "caution": "Some of these results are doubtful; see the notes after them.", "structure": {"cell": {"a": 6.994}, "sites": [["Na", "4a", 0, 0, 0], ["Y", "4b", 0.5, 0.5, 0.5], ["Ru", "4c", 0.25, 0.25, 0.25], ["H", "24g", 0.0075, 0.25, 0.25]], "relaxed_in": "r²SCAN", "starting_structure": "a calculated one, made by putting other elements into a structure from the Materials Project or the Crystallography Open Database and relaxing it with the learned potential PET-OMat"}, "values": {"host_band_gap_eV": 3.95, "stable_charges": [3, 2, 1, -1], "further_charges_may_be_stable": true, "transition_levels": [{"charges": "+3/+2", "above_valence_band_eV": 0.29, "below_conduction_band_eV": 3.66}, {"charges": "+2/+1", "above_valence_band_eV": 0.71, "below_conduction_band_eV": 3.23}, {"charges": "+1/-1", "above_valence_band_eV": 1.38, "below_conduction_band_eV": 2.56}], "formation_energy_with_fermi_level_at_valence_band_top_eV": {"+3": 0.82, "+2": 1.11, "+1": 1.83, "0": 3.29, "-1": 4.59}, "formation_energy_with_fermi_level_in_mid_gap_eV": 2.62, "growth_for_these_energies": {"favours_the_defect": "most", "chemical_potentials_from_elements_at_0_K_eV": {"Mg": -0.23, "Y": -1.1}, "in_equilibrium_with": ["H₂ gas at 1000 K and 1 bar", "elemental Na", "elemental Ru", "solid Mg₃Ru₂ from the Materials Project"]}, "unpaired_electrons": {"+3": 0, "+2": 1, "+1": 0, "-1": 0}, "capture_of_a_carrier": {"charge_before": 0, "captures": "electron", "zero_phonon_line_eV": 2.65, "relaxation_energy_eV": 0.76, "mean_phonon_energy_meV": 68, "huang_rhys_factor": 11.2, "classical_barrier_to_nonradiative_capture_eV": 1.17, "emission_peak_if_radiative_eV": 1.89, "emission_width_at_300_K_eV": 0.58}}, "ground_state": {"method": "r²SCAN", "program": "our DFT code", "energy_above_hull_meV_per_atom": 0, "magnetic_order": "none"}, "notes_on_the_results": {"notes": ["Charges from +3 to −1 were calculated, in a supercell of 72 atoms whose images lie 9.9 Å apart. There, at one mean-value k-point, away from Γ, VASP relaxed 18 defect structures with PBEsol, and then, with r²SCAN, the best at each charge that the defect held. A relaxation stops, often at its first step in the second functional, once it is predicted to gain under 4 meV more in the first or 8 meV in the second, and that gain is counted. One that runs out of steps may have up to 50 meV left. The size correction (after Kumagai and Oba) uses a static permittivity of 11.8.", "Aligned by the mean electrostatic potential, HSE06's valence-band top lies 0.69 eV below r²SCAN's, and its conduction-band bottom 0.35 eV above r²SCAN's, whose gap is 2.90 eV with the supercell's settings. Unless it is said below, a deep level stays put while those edges move, so its depth changes by that edge's shift.", "The level (+1/−1) takes more than one electron at once, but there the charge 0 lies 0.08 eV higher, so near that a negative U isn't shown.", "At a charge of −1, it has 12 H at 2.45 to 2.55 Å, where Y had 12 H at 2.47 Å. At a charge of +1, it has 10 H at 2.08 to 2.59 Å, where Y had 12 H at 2.47 Å (of which 2 H are now 2.94 to 4.05 Å away), and lies 0.4 Å off the site, and one H atom has moved 2.3 Å off its site. At a charge of +2, with one unpaired electron and 67% of the atoms' spin on one Ru, it has 8 H at 2.05 to 2.59 Å, where Y had 12 H at 2.47 Å (of which 4 H are now 2.77 to 3.22 Å away), and lies 0.5 Å off the site, and one H atom has moved 2.4 Å off its site. At a charge of +3, it has 9 H at 2.13 to 2.65 Å, where Y had 12 H at 2.47 Å (of which 3 H are now 3.07 to 3.91 Å away), and lies 0.5 Å off the site, and one H atom has moved 2.3 Å off its site.", "At a charge of 0 the defect can capture an electron from the conduction-band bottom, which frees 2.65 eV. The atoms then move, by 2.3 amu^½ Å in mass-weighted distance, and give 0.76 eV to phonons, so the emission peaks at 1.89 eV. Of that relaxation, 0.27 eV is the correction for the cell's size, mostly for the ions' polarisation beyond it. The motion and its forces are only those within the cell. By the forces that set off that motion, the phonons' mean energy is 68 meV, and so the Huang–Rhys factor is 11. That makes the band 0.54 eV wide at half its height in the cold, and 0.58 eV at 300 K. The two states' parabolas cross 1.2 eV up, which is the classical barrier to capture without light. Any error in HSE06's gap passes into these energies. This capture is at the level (0/−1), 1.30 eV above the valence-band top and 2.65 eV below the conduction-band bottom. That isn't among the levels above, since the state at a charge of 0 misses being stable by 0.08 eV where it comes nearest. In that state, with one unpaired electron and 68% of the atoms' spin on one Ru, it has 7 H at 2.20 to 2.51 Å, where Y had 12 H at 2.47 Å (of which 5 H are now 2.70 to 3.00 Å away), and lies 0.4 Å off the site. Stiff modes rule the phonons' mean energy, so the Huang–Rhys factor is a lower bound. In our tests in GaN, this method's emission peaks were 0.15 to 0.9 eV too low.", "That near the valence-band top, and at so high a charge, (+3/+2) may not lie in the gap at all, given the error of the correction for the cell's size.", "The level (+3/+2) lies inside r²SCAN's own valence band, and would leave the gap if it moved with that edge to HSE06's. By this method, the last hole at a charge of +3 and +2 is bound hardly more deeply, if at all, than one that traps itself in the perfect crystal, which gains 0.61 eV with its self-interaction avoided. So it may belong or pass to the host, and those charges may not be stable. This Mg has no valence electron left to give once the defect's charge is −1, so at +1 and +3 the further holes are on the host's atoms. Only the nearest neighbours are listed, so longer bonds may be left out. In such a compound of Ru, HSE06's gap may be too wide as well as too narrow, and the levels' depths err with it. The edges' error also passes into the formation energies of charged states, and of those with a shallow or localised carrier."]}, "run_times": {"this_property": ["Our DFT code, r²SCAN single point (9 atoms, 5×5×5 k-mesh): 5 s on 4 vCPUs (Intel Xeon).", "Our DFT code, HSE06 single point with band energies (9 atoms, 5×5×5 k-mesh, bands at 3 k-points): 11 s on 16 vCPUs (Intel Xeon).", "Our DFT code, r²SCAN single point with band energies (9 atoms, 6×6×6 k-mesh, bands at 4 k-points): 8 s on 4 vCPUs (Intel Xeon).", "Our DFT code, r²SCAN DFPT Γ-point phonons, permittivity and Born charges with their ground state (9 atoms, 6×6×6 k-mesh, further k-points of its own for the field's response): 20 s on 16 vCPUs (Intel Xeon).", "pydefect, finite-size charge corrections, 22 runs: 2 to 3 s each on 4 vCPUs (AMD EPYC), summing to 48 s.", "Its runs, timed or not, include those on the perfect crystal, and any on an element, but not those behind its hull of competing phases."]}}